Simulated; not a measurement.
{"formula": "Y3Fe4Si4", "space_group": "I-43m", "property": "electric field gradients and quadrupole couplings", "method": {"name": "r²SCAN", "program": "dft", "known_error": "In our tests on 74 crystals, none a known magnet or with a U, 83 quadrupole couplings lay typically 10% from the measured ones, but small ones can be far off, and in four salts with nearly degenerate d orbitals Fe's Mössbauer splittings were mostly 1.6 to 3 times too large."}, "notes": ["The gradients are for atoms at rest. Vzz is the tensor's principal value of largest size.", "The gradients are those of the magnetic state, whose order, uneven filling of the orbitals or slight distortion can give a site a gradient or an asymmetry that the structure's symmetry forbids. Where it makes a site's atoms differ, the largest is given.", "The remaining notes are on the crystal's structure and ground state.", "r²SCAN puts the magnetic metals Cr, Fe and Co too low in energy beside many of their compounds, so one that has been made can seem unstable, most of all where that element is among its competing phases.", "r²SCAN can give a metal moments that are too large, or that the real one lacks, and can choose the wrong order."], "caution": "Some of these results are doubtful; see the notes after them.", "values": {"sites": {"Y": {"Vzz_1e21_V_per_m2": -15.3, "asymmetry": 0.0}, "Fe": {"Vzz_1e21_V_per_m2": -2.95, "asymmetry": 0.0, "Vzz_axis": "along ⟨111⟩ (towards a neighbouring Si)"}, "Si": {"Vzz_1e21_V_per_m2": -4.53, "asymmetry": 0.0}}}, "structure": {"cell": {"a": 7.214}, "sites": [["Y", "6b", 0, 0.5, 0.5], ["Fe", "8c", 0.1294, 0.1294, 0.1294], ["Si", "8c", 0.3095, 0.3095, 0.3095]], "relaxed_in": "r²SCAN", "starting_structure": "a calculated one from the Alexandria database"}, "ground_state": {"method": "r²SCAN", "program": "dft", "energy_above_hull_meV_per_atom": 118, "magnetic_order": "antiferromagnetic"}, "notes_on_the_results": {"notes": ["Among the atoms of Fe, Vzz lies along 4 different directions.", "By Löwdin's projections, Fe's d orbitals hold 6.89 electrons, and dxy + dx²−y² − (dxz + dyz)/2 − dz² is −0.02, with z along the axis of Vzz. These counts move charge from anions to cations, so they compare only between sites with like neighbours, and to about 0.03 electron. A positive imbalance makes Vzz more positive, but uneven p orbitals, which aren't counted, often outweigh it.", "At Y and Si, a coarser mesh of k-points may change the gradient by up to a quarter, or by 0.04 × 10²¹ V/m² where it is small."]}, "run_times": {"this_property": ["r²SCAN single point with electric field gradients, 2 runs (22 atoms, spin-polarised): 28 s (256 k-points) and 40 s (500 k-points) on 16 vCPUs (AMD EPYC).", "r²SCAN single point (22 atoms, 256 k-points, spin-polarised): 35 s on 16 vCPUs (AMD EPYC).", "Together these used 27 vCPU-minutes."]}}